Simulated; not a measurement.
{"material": "amorphous SiO₂/largely crystalline HfO₂ with an oxide layer of Tm", "family": "dipole layers between amorphous silica and largely crystalline hafnia", "design": {"dopant": "Tm", "codopant": null, "share": 50}, "added_cations_1e14_per_cm2": {"Tm": 7.26}, "method": "Learned potentials made this structure. NEP89 quenched the two films, and PET-MAD relaxed them, and then, with every mass set to 25 u, melted the middle of the stack at 5000 K, held it at 3200 K for 4.5 ps, cooled it to 1400 K in 9 ps and then to 100 K, and relaxed it. r²SCAN in our DFT code at 500 eV (PAW, Γ point, dipole correction) then relaxed it for up to 12 steps, towards 0.12 eV/Å. Atoms tagged 0 stayed where the potentials put them, and those tagged 2 moved as one body. The undoped stacks' and crystalline oxides' values were calculated beforehand in our DFT code, with the same PAW files. A threshold shift is the vacuum step of a blank, which is the same stack with a layer of HfO₂, less this stack's. The learned potential is poor for open 4f shells, so it melted Lu in place of Tm, and only the DFT relaxation tells the two apart. There Tm is trivalent, with its 4f electrons held in the core, so their levels are left out of the gap.", "check_against_measurements": "This method missed its check: for six elements, differences between mean shifts were 0.32 V off, where 0.25 was allowed and predicting no change gives 0.44. That supports a large change's direction, and not its size. The other quantities are unchecked. No measured shift was compared for Tm.", "limits": "There is no silicon channel, gate metal or fixed charge, and the layer was put at the interface by hand. The potentials have no explicit long-range electrostatics. PET-MAD's energies favour large dipoles more than r²SCAN's do, so it probably exaggerates differences between layers. The slab's free faces can set its gap. The melt's height is fixed by an assumed volume for each oxide, which the added thickness mostly repeats.", "note": "This is one small glass. Its step scatters from glass to glass by 0.6 to 1.2 V, depending on the layer, so only the mean of many is a prediction. A state's shares are as our DFT code divides it among the atoms, and another division would give other shares.", "caution": "Some of these results are doubtful; see the notes after them.", "zero_of_the_shifts": "The blank only adds HfO₂ to HfO₂, which should shift nothing, yet its vacuum step lies 0.26 ± 0.05 V from that of the stack with no layer, for an unknown cause. So the zero of these shifts is unsure by about that much, and those from the blank were mostly more negative than the measured ones.", "threshold_shift_of_all_cells_V": {"mean": -0.266, "standard_error": 0.083, "cells": 126, "mean_from_the_stack_with_no_layer": -0.01}, "r2SCAN": {"vacuum_step_hafnia_less_silica_eV": -1.927, "slab_gap_eV": 3.97, "highest_filled_state_shares": {"Si": 0.0, "O": 0.95, "Hf": 0.05, "Tm": 0.0}, "lowest_empty_state_shares": {"Si": 0.0, "O": 0.39, "Hf": 0.6, "Tm": 0.0}, "threshold_shift_V": 0.144, "largest_force_left_eV_per_angstrom": 0.118, "dopants": {"Tm": {"effective_coordination_number": 4.51, "oxygen_bond_angstrom": 2.158, "share_of_its_oxygens_on_Si": 0.59, "share_of_its_oxygens_on_Hf": 0.41}}, "Si_O_Si_bridges": 40, "oxygens_on_one_Si": 16, "O_O_bonds": 0}, "structure_from_the_learned_potentials": {"cell_angstrom": [10.5, 10.5, 29.0], "elements": "Si Si Si O O Si O Si O O O O O Si O Si O Si O O O Si O O Si O O O O O Si Si Si O Si Si O Si O O O O Si O Si O O O O O Si Si O O O Si Si O O O Si O O Si O O O O O O O O O O Hf O Hf Hf Hf O O Hf O O O O O O Hf Hf O Hf Hf O O Hf Hf O O Hf Hf Hf O O O Hf O Hf O Hf Hf O O O O O Hf O O Hf O O O O O O O O O O Hf O O O O O Hf O O Hf O O O Hf O O O O Tm O Tm Tm O Tm Tm Tm O O Tm O O O O Tm", "tags": "01111111100001010101110111110010001100111110011111000000000100001001011121112222112112211221212212122121211122121112112211112121121122212122222111111111111111111111", "positions_angstrom": [[6.223, 4.49, 6.4], [6.44, 4.671, 9.371], [8.244, 2.737, 10.273], [0.602, 3.537, 16.745], [3.309, 3.28, 10.592], [2.002, 4.195, 10.69], [1.192, 4.63, 9.336], [9.672, 5.74, 13.817], [2.441, 5.428, 11.631], [4.187, 0.811, 5.75], [7.568, 8.087, 5.852], [6.368, 3.982, 7.928], [7.666, 4.291, 5.652], [3.192, 5.564, 13.093], [9.73, 7.758, 7.333], [8.501, 0.319, 15.278], [4.166, 2.169, 7.944], [10.281, 2.846, 12.498], [9.373, 4.705, 7.587], [8.832, 2.315, 11.775], [1.728, 7.954, 11.108], [1.338, 7.698, 12.676], [4.89, 8.663, 6.205], [1.227, 9.291, 13.298], [1.523, 0.244, 12.553], [9.991, 4.103, 13.47], [5.237, 5.753, 9.638], [7.104, 0.003, 10.73], [3.679, 10.112, 8.043], [10.27, 10.38, 7.06], [7.446, 0.133, 9.168], [9.988, 9.17, 8.074], [6.169, 7.696, 6.66], [6.127, 0.39, 8.225], [6.399, 7.003, 9.652], [0.27, 1.952, 16.509], [9.416, 6.224, 5.303], [9.2, 7.764, 5.798], [9.389, 3.74, 9.838], [0.932, 3.23, 11.483], [2.75, 4.345, 14.034], [6.401, 7.797, 11.016], [0.997, 9.185, 10.343], [8.571, 9.499, 8.751], [10.389, 3.931, 8.599], [9.535, 1.552, 15.534], [8.31, 1.56, 9.188], [6.766, 3.434, 10.439], [1.702, 0.067, 10.944], [10.232, 6.228, 15.248], [9.216, 4.729, 5.957], [3.746, 9.859, 6.423], [6.428, 7.874, 8.284], [5.076, 3.48, 5.795], [2.205, 9.547, 5.883], [0.645, 10.102, 5.727], [0.906, 2.618, 6.058], [0.977, 9.071, 8.694], [0.717, 1.18, 5.255], [7.588, 5.836, 9.554], [3.995, 2.358, 6.324], [5.842, 6.102, 6.362], [2.51, 2.918, 5.932], [4.596, 0.791, 8.706], [4.517, 0.81, 10.286], [0.59, 2.769, 7.678], [10.373, 3.712, 5.381], [10.025, 9.272, 10.972], [10.183, 8.895, 5.032], [4.818, 5.621, 13.071], [2.843, 3.39, 18.144], [2.924, 0.814, 13.131], [9.771, 4.592, 22.146], [0.246, 1.271, 12.921], [8.119, 5.023, 18.083], [1.206, 8.967, 16.625], [1.022, 0.458, 22.439], [6.271, 8.366, 23.536], [2.767, 3.119, 23.538], [6.271, 9.84, 22.147], [6.015, 8.775, 18.56], [9.895, 1.939, 19.802], [6.27, 1.867, 21.953], [1.008, 0.64, 20.272], [4.533, 6.212, 20.23], [4.519, 1.823, 23.911], [1.021, 1.828, 23.911], [6.1, 6.037, 18.124], [6.158, 2.064, 19.867], [9.771, 3.121, 23.538], [2.772, 9.842, 22.152], [9.706, 7.445, 19.852], [6.268, 3.118, 23.538], [2.687, 5.829, 18.329], [1.021, 7.076, 23.912], [9.774, 8.37, 23.54], [9.981, 7.769, 16.541], [2.771, 1.87, 21.953], [2.718, 0.672, 18.216], [4.521, 0.456, 22.438], [4.518, 5.704, 22.431], [4.486, 10.068, 18.384], [6.274, 7.116, 21.949], [7.966, 6.983, 16.85], [8.017, 1.823, 23.909], [1.154, 9.751, 18.502], [2.57, 7.05, 13.52], [2.801, 2.032, 19.759], [8.022, 7.073, 23.905], [1.02, 5.709, 22.435], [6.492, 7.297, 19.83], [1.017, 4.27, 23.965], [6.592, 3.625, 18.707], [4.444, 3.295, 20.099], [8.914, 9.276, 15.677], [4.519, 4.264, 23.959], [0.977, 4.552, 18.553], [1.114, 3.169, 20.016], [9.777, 1.872, 21.954], [2.772, 8.368, 23.538], [4.612, 9.68, 16.441], [3.067, 8.701, 18.817], [0.99, 8.412, 20.086], [8.026, 1.219, 20.172], [8.019, 4.265, 23.96], [8.037, 8.405, 20.29], [9.773, 9.842, 22.151], [8.038, 5.88, 20.079], [9.442, 3.666, 18.854], [6.27, 4.59, 22.146], [2.592, 7.111, 19.883], [10.499, 1.149, 17.934], [4.522, 7.071, 23.905], [2.77, 7.119, 21.951], [9.782, 7.122, 21.952], [10.067, 6.152, 18.112], [8.02, 5.704, 22.434], [0.952, 5.866, 20.301], [2.768, 4.592, 22.15], [8.021, 0.454, 22.438], [4.523, 9.513, 23.963], [8.019, 9.514, 23.964], [1.023, 9.518, 23.968], [4.518, 4.713, 18.596], [5.547, 1.307, 18.139], [4.504, 0.642, 20.319], [6.049, 7.694, 14.843], [9.777, 8.818, 18.327], [3.105, 0.087, 15.312], [1.625, 1.489, 15.753], [8.734, 0.054, 11.93], [2.903, 3.35, 15.849], [8.056, 5.916, 13.667], [6.725, 8.892, 16.446], [6.348, 5.802, 15.81], [6.381, 6.955, 12.907], [7.216, 0.564, 16.229], [4.786, 4.372, 16.544], [4.206, 1.996, 11.812], [7.971, 0.218, 13.782], [4.346, 1.847, 15.389], [7.591, 4.165, 16.333], [10.487, 6.78, 12.792], [6.145, 2.44, 16.48]]}, "structure_after_r2SCAN": {"cell_angstrom": [10.5, 10.5, 29.0], "elements": "Si Si Si O O Si O Si O O O O O Si O Si O Si O O O Si O O Si O O O O O Si Si Si O Si Si O Si O O O O Si O Si O O O O O Si Si O O O Si Si O O O Si O O Si O O O O O O O O O O Hf O Hf Hf Hf O O Hf O O O O O O Hf Hf O Hf Hf O O Hf Hf O O Hf Hf Hf O O O Hf O Hf O Hf Hf O O O O O Hf O O Hf O O O O O O O O O O Hf O O O O O Hf O O Hf O O O Hf O O O O Tm O Tm Tm O Tm Tm Tm O O Tm O O O O Tm", "tags": "01111111100001010101110111110010001100111110011111000000000100001001011121112222112112211221212212122121211122121112112211112121121122212122222111111111111111111111", "positions_angstrom": [[6.223, 4.49, 6.4], [6.521, 4.669, 9.371], [8.278, 2.636, 10.203], [0.295, 2.776, 16.724], [3.433, 3.333, 10.446], [2.023, 4.049, 10.628], [1.187, 4.627, 9.353], [9.718, 5.467, 13.606], [2.302, 5.144, 11.79], [4.187, 0.811, 5.75], [7.568, 8.087, 5.852], [6.368, 3.982, 7.928], [7.666, 4.291, 5.652], [3.166, 5.244, 13.189], [9.73, 7.758, 7.333], [8.258, -0.412, 15.194], [4.166, 2.169, 7.944], [10.368, 2.586, 12.297], [9.373, 4.705, 7.587], [8.901, 2.069, 11.643], [1.867, 7.768, 11.079], [1.514, 7.496, 12.656], [4.89, 8.663, 6.205], [1.498, 9.122, 13.286], [1.602, 0.099, 12.478], [10.13, 3.874, 13.219], [5.344, 5.75, 9.75], [7.158, 0.165, 10.668], [3.679, 10.112, 8.043], [10.27, 10.38, 7.06], [7.476, 0.188, 9.099], [9.988, 9.17, 8.074], [6.169, 7.696, 6.66], [6.127, 0.39, 8.225], [6.504, 7.009, 9.664], [0.03, 1.171, 16.497], [9.416, 6.224, 5.303], [9.2, 7.764, 5.798], [9.431, 3.684, 9.865], [1.079, 2.848, 11.287], [2.674, 4.106, 14.212], [6.543, 7.762, 11.06], [1.049, 8.972, 10.327], [8.571, 9.499, 8.751], [10.389, 3.931, 8.599], [9.33, 0.778, 15.477], [8.33, 1.602, 8.976], [6.842, 3.411, 10.417], [1.714, -0.127, 10.891], [9.984, 5.702, 15.174], [9.216, 4.729, 5.957], [3.746, 9.859, 6.423], [6.428, 7.874, 8.284], [5.076, 3.48, 5.795], [2.205, 9.547, 5.883], [0.645, 10.102, 5.727], [0.906, 2.618, 6.058], [0.977, 9.071, 8.694], [0.717, 1.18, 5.255], [7.677, 5.838, 9.473], [3.995, 2.358, 6.324], [5.842, 6.102, 6.362], [2.51, 2.918, 5.932], [4.596, 0.791, 8.706], [4.494, 0.805, 10.287], [0.59, 2.769, 7.678], [10.373, 3.712, 5.381], [10.087, 8.939, 10.971], [10.183, 8.895, 5.032], [4.794, 5.107, 13.078], [2.46, 2.617, 18.199], [2.946, 0.78, 13.039], [9.363, 3.8, 22.179], [0.256, 1.029, 12.84], [7.724, 4.302, 18.103], [0.824, 8.08, 16.767], [0.614, -0.335, 22.472], [5.863, 7.574, 23.569], [2.359, 2.327, 23.571], [5.863, 9.048, 22.18], [5.586, 8.003, 18.597], [9.504, 1.156, 19.801], [5.862, 1.075, 21.986], [0.594, -0.136, 20.313], [4.12, 5.419, 20.287], [4.111, 1.03, 23.944], [0.613, 1.036, 23.944], [5.694, 5.266, 18.202], [5.781, 1.261, 19.887], [9.363, 2.329, 23.571], [2.364, 9.05, 22.186], [9.295, 6.686, 19.894], [5.86, 2.326, 23.571], [2.28, 5.055, 18.365], [0.613, 6.284, 23.945], [9.366, 7.578, 23.573], [9.602, 7.025, 16.62], [2.363, 1.078, 21.986], [2.339, -0.088, 18.294], [4.112, -0.336, 22.471], [4.11, 4.912, 22.464], [4.079, 9.318, 18.382], [5.866, 6.324, 21.982], [7.555, 6.28, 16.974], [7.609, 1.031, 23.942], [0.782, 8.958, 18.558], [2.749, 6.839, 13.515], [2.396, 1.259, 19.811], [7.614, 6.281, 23.938], [0.612, 4.917, 22.468], [6.078, 6.542, 19.87], [0.609, 3.478, 23.998], [6.215, 2.828, 18.699], [4.073, 2.493, 20.141], [8.591, 8.598, 15.79], [4.111, 3.472, 23.992], [0.575, 3.77, 18.589], [0.697, 2.39, 20.048], [9.369, 1.08, 21.988], [2.364, 7.576, 23.571], [4.286, 9.015, 16.425], [2.705, 7.932, 18.902], [0.6, 7.62, 20.144], [7.645, 0.446, 20.214], [7.611, 3.473, 23.994], [7.62, 7.632, 20.352], [9.365, 9.05, 22.184], [7.634, 5.116, 20.099], [9.044, 2.88, 18.823], [5.862, 3.797, 22.179], [2.185, 6.333, 19.918], [10.185, 0.398, 17.923], [4.114, 6.279, 23.938], [2.362, 6.327, 21.984], [9.373, 6.33, 21.985], [9.681, 5.384, 18.132], [7.612, 4.912, 22.467], [0.546, 5.073, 20.334], [2.36, 3.8, 22.183], [7.612, -0.338, 22.471], [4.115, 8.72, 23.996], [7.611, 8.722, 23.997], [0.615, 8.726, 24.001], [4.112, 3.942, 18.687], [5.352, 0.425, 18.151], [4.124, -0.131, 20.33], [5.918, 7.087, 14.873], [9.368, 8.097, 18.43], [3.016, -0.455, 15.105], [1.422, 0.74, 15.771], [8.768, -0.246, 11.859], [2.571, 2.766, 15.866], [8.178, 5.663, 13.188], [6.438, 8.294, 16.529], [5.828, 5.197, 15.928], [6.359, 6.595, 12.852], [6.889, -0.05, 15.982], [4.38, 3.678, 16.657], [4.244, 2.069, 11.771], [7.935, -0.616, 13.655], [4.096, 1.309, 15.427], [7.141, 3.572, 16.299], [10.665, 6.625, 12.867], [5.844, 1.775, 16.565]]}, "notes_on_the_results": {"known_limit": "Where our DFT code holds a lanthanide's 4f shell in the core, it uses pslibrary's PAW files with an added f projector. That projector was set by agreement with VASP, so a repeat in VASP isn't wholly independent. "}, "run_times": ["melt and quench of 2 cells with the learned potential PET-MAD, 64 runs (164 atoms): 2,026 to 4,630 s each on 4 vCPUs (AMD EPYC, Intel Xeon).", "r²SCAN relaxation in our DFT code, 127 runs (164 atoms): 117 to 1,345 s each on 16 vCPUs (AMD EPYC, Intel Xeon).", "HSE06 single point in our DFT code, 4 runs (164 atoms): 503 to 930 s each on 16 vCPUs (AMD EPYC, Intel Xeon)."]}